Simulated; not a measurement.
{"formula": "SrGe2", "space_group": "P-3m1", "property": "relaxed structure and ground state", "method": {"name": "r²SCAN+D4", "program": "dft", "in_general": "The crystal is relaxed with density functional theory in a plane-wave PAW code, using r²SCAN+D4, with spin. That is r²SCAN, a meta-GGA functional, with the D4 correction for dispersion forces. DFT starts from a learned potential's guess (PET-MAD or PET-OMat) where that lies near the starting structure, and from the starting structure too where the guess goes far. A few collinear magnetic orders are tried wherever a moment survives, and the relaxation keeps the starting symmetry unless such an order lowers it. All this is at 0 K, for perfectly ordered crystals, without zero-point energy, spin–orbit coupling or a Hubbard U. D4 adds an attraction between pairs of atoms, whose strength goes by their elements, their numbers of neighbours and their estimated charges, and a term for triples. For many elements the pairs' strength can change abruptly with the number of neighbours, which put steps of up to 40 meV per atom in the energies of their measured crystals as we scaled the cells. Such steps turned up with Be, Na, Mg, K, Ca, Cr, Mn, Fe, Co, Ni, Rb, Sr, Tc, Ru, Pd, In, Sn, Cs, Ba, Eu, Re, Os, Tl and Pb, though seldom with some of them. Smaller ones, of up to about 7 meV per atom, also turned up with some of the other elements, most often Mo and W."}, "notes": ["The dispersion term of r²SCAN+D4 can change abruptly with an atom's number of neighbours. As we scaled measured crystals' cells, this put steps of up to 14 meV per atom in the energies of some with Sr. We didn't check this crystal or its elements' references for such a step. One could make its cell and energy wrong."], "structure": {"cell": {"a": 4.113, "c": 5.141}, "sites": [["Sr", "1a", 0, 0, 0], ["Ge", "2d", "1/3", "2/3", 0.4044]], "relaxed_in": "r²SCAN+D4", "starting_structure": "a measured one from the Crystallography Open Database", "before_relaxation": {"space_group": "P-3m1", "cell": {"a": 4.104, "c": 5.165}, "sites": [["Sr", "1a", 0, 0, 0], ["Ge", "2d", "1/3", "2/3", 0.406]]}}, "values": {"volume_Å3_per_atom": 25.11, "density_g_per_cm3": 5.13, "formation_energy_eV_per_atom": -0.568, "band_gap_eV": 0.0, "magnetic_order": "none"}, "measured": ["Measured at an unlisted temperature: a = 4.104 Å and c = 5.165 Å (Zeitschrift für Naturforschung B 34, 524, 1979; COD 7221212). That crystal was made under high pressure. The relaxed volume is the same. In the measured cell, the relaxed fractional coordinates put every atom within 0.01 Å of its measured place."], "notes_on_the_results": {"notes": ["Relaxed SrGe₂: space group P-3m1, 3 atoms in the primitive cell, 25.11 Å³ per atom, 5.13 g/cm³", "Neighbours: Sr has 6 Ge at 3.16 Å [octahedron, angles 81 to 99°]. Ge has 3 Ge at 2.57 Å and 3 Sr at 3.16 Å.", "Formation energy: −0.568 eV per atom, from fcc Sr (space group Fm-3m, ferromagnetic in r²SCAN+D4, unlike the real metal; the moments lower it by about 8 meV per atom) and Ge (space group Fd-3m).", "Magnetism: no moments survive from a start with parallel spins.", "Band gap (r²SCAN+D4): none, as the valence and conduction bands overlap, by at least 0.37 eV. The density of states at the Fermi level, averaged over about 0.1 eV, is 0.09 per eV per atom."]}, "run_times": {"this_calculation": ["r²SCAN+D4 single point, 3 runs (3 atoms): from 5 s (144 k-points, spin-polarised) to 7 s (525 k-points, spin-polarised, light settings) on 4 vCPUs (Intel Xeon), summing to 17 s.", "r²SCAN+D4 relaxation, 2 runs (3 atoms): 7 s (288 k-points, 6 steps) and 9 s (486 k-points, 5 steps) on 4 vCPUs (Intel Xeon).", "r²SCAN+D4 relaxation (3 atoms, 3,328 k-points, 6 steps): 7 s on 16 vCPUs (AMD EPYC).", "r²SCAN+D4 single point with band energies, 3 runs (3 atoms, 800 k-points): from 7 s (bands at 42 k-points) to 13 s (bands at 330 k-points) on 4 vCPUs (AMD EPYC), summing to 29 s.", "r²SCAN+D4 single point with band energies (3 atoms, 800 k-points, bands at 1,210 k-points): 12 s on 16 vCPUs (Intel Xeon).", "Together these used 9.2 vCPU-minutes."]}}